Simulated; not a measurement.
{"formula": "Ga8SbAs7", "space_group": "F-43m", "property": "vacancy", "of": {"defect": "As vacancy", "site": ["As", "24g", 0.0001, 0.25, 0.25], "charge": 0}, "method": {"name": "r²SCAN supercell, relaxed in a fixed cell", "program": "dft", "known_error": "In 25 pure metals the vacancy's energy was 0.3 eV from the measured one on average and up to 1.1 eV off, and five vacancies other than O's in compounds with a gap were 0.2 to 1.1 eV too low; no alloy or metallic compound was checked, and of magnetic compounds only two oxides, whose O vacancies were 0.3 and 0.9 eV too high."}, "notes": ["It is in a supercell of 64 atoms that repeats every 11.5 Å.", "In the compound the chemical potential of As is at most its element's, and wherever it is lower, the vacancy costs less by as much.", "Only the neutral defect was calculated, though in a crystal with a gap a charged one may cost less.", "An element's sites are numbered in the order in which the structure lists them.", "The values leave out spin–orbit coupling.", "The remaining notes are on the crystal's structure and ground state.", "With spin–orbit coupling a gap in r²SCAN is usually too narrow, so it needn't be nearer the real one than the gap without."], "caution": "The crystal's structure or ground state is in some doubt; see the notes after the results.", "structure": {"cell": {"a": 11.455}, "sites": [["Ga", "16e", 0.1295, 0.1295, 0.1295], ["Ga", "16e", 0.6247, 0.6247, 0.6247], ["Sb", "4a", 0, 0, 0], ["As", "4b", 0.5, 0.5, 0.5], ["As", "24g", 0.0001, 0.25, 0.25]], "relaxed_in": "r²SCAN", "starting_structure": "an ordered model of a disordered alloy, made by putting other elements into a structure from the Materials Project or the Crystallography Open Database and relaxing it with the learned potential PET-OMat"}, "values": {"formation_energy_with_its_atom_put_in_its_element_eV": 3.37, "the_same_with_no_atom_moved_eV": 3.88, "element_as": "black As (space group Cmce, not its usual form)", "change_of_net_moment_muB": 1.0}, "ground_state": {"method": "r²SCAN", "program": "dft", "energy_above_hull_meV_per_atom": 18, "magnetic_order": "none"}, "notes_on_the_results": {"notes": ["Of the sites that DFT relaxed, the cheapest is As2.", "Relaxing moves the nearest atoms: 4 Ga by between 0.46 Å inwards and 0.42 Å outwards. The only distance that shortens by 0.4 Å or more, to under 3.6 Å, is Ga–Ga, from 3.90 to 2.74 Å.", "The crystal's gap in r²SCAN is 0.55 eV, and the vacancy leaves 1.0 electrons in it, about 0.2 eV above the valence band (from 0.0 to 0.9 eV in this cell).", "A learned potential (PET-OMat) gave DFT its first guesses. It also pushed the atoms around this vacancy to look for other minima, and the lowest that it reached in that way led DFT to the form that counts. Such a search can miss a still lower one. Also relaxed: As2 from its first guess, 0.07 eV higher (its largest move is Ga's 0.57 Å, its shortest new contact is Ga–Ga at 2.76 Å and its highest filled level lies about 0.4 eV above the valence band); As1, 0.55 eV higher (its largest move is Ga's 0.18 Å and its highest filled level lies about 0.3 eV above the valence band).", "The remaining notes are on the crystal's structure and ground state.", "Without spin–orbit coupling, a narrow gap in r²SCAN of a compound of Sb, Te, Hg or Tl can be too wide as well as too narrow."]}, "run_times": {"this_property": ["The learned potential PET-OMat, relaxations of a supercell with a vacancy (63 atoms, 2 defect positions): 40 s on 16 vCPUs (AMD EPYC).", "r²SCAN relaxation in a fixed cell, 10 runs (2×2×2 k-mesh): from 27 s (63 atoms, 4 steps) to 2.5 min (63 atoms, spin-polarised, 9 steps) on 16 vCPUs (AMD EPYC), summing to 9.8 min.", "r²SCAN single point, 15 runs (63 atoms, spin-polarised): from 27 s (2×2×2 k-mesh) to 2.9 min (32 k-points) on 16 vCPUs, summing to 17 min.", "r²SCAN single point, 2 runs (16 atoms): 18 s (32 k-points) and 30 s (128 k-points) on 4 vCPUs (AMD EPYC).", "Together these used 7.3 vCPU-hours.", "Its runs, timed or not, include those on the perfect crystal, but not any shared ones behind its element's energy."]}}